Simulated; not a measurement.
{"formula": "VO2F", "space_group": "Cc", "property": "Bader charges", "method": {"name": "r²SCAN, with Bader's analysis of the density", "program": "our DFT code", "known_error": "In our tests on over 100 crystals, our DFT code's and VASP's mean charges of an element differed by 0.01 e in the median, and by about 0.3 e at most, in perchlorates, where our DFT code's match a calculation with all the electrons."}, "notes": ["Sites are numbered by element in the order of the structure's list, and are given only where an element's atoms differ by 0.05 e or more.", "A Bader charge is not an oxidation state: in a salt it's usually smaller, and in an alloy it also counts how the atoms share the space.", "Our own script averages the atoms' charges, and gives any maximum of the density on a bond between two like atoms of a non-metal or metalloid to those atoms.", "The remaining notes are on the crystal's structure and ground state.", "In our tests on thirteen oxides of pentavalent V, the gap in r²SCAN was from 13% narrower than the measured one to 30% wider, and more often wider."], "caution": "The crystal's structure or ground state is in some doubt; see the notes after the results.", "values": {"mean_charges_e": {"V": 2.37, "O": -0.85, "F": -0.68}, "charges_of_unlike_sites_e": {"O1": -0.78, "O2": -0.89, "O3": -0.83, "O4": -0.88, "O5": -0.77, "O6": -0.92}, "mean_basin_volumes_Å3": {"V": 6.5, "O": 14.4, "F": 13.2}}, "structure": {"cell": {"a": 9.331, "b": 5.043, "c": 12.447, "beta": 90.13}, "sites": [["V", "4a", 0, 0.0081, 0], ["V", "4a", 0.1642, 0.4664, 0.1645], ["V", "4a", 0.3308, 0.0424, 0.8391], ["O", "4a", 0.0285, 0.4081, 0.2387], ["O", "4a", 0.1291, 0.2969, 0.0522], ["O", "4a", 0.2018, 0.0687, 0.4131], ["O", "4a", 0.2615, 0.2919, 0.7718], ["O", "4a", 0.3683, 0.4076, 0.5743], ["O", "4a", 0.437, 0.2289, 0.9377], ["F", "4a", 0.1006, 0.1976, 0.6091], ["F", "4a", 0.2961, 0.2125, 0.2195], ["F", "4a", 0.4641, 0.2763, 0.3829]], "relaxed_in": "r²SCAN", "starting_structure": "a calculated one from the Materials Project"}, "ground_state": {"method": "r²SCAN", "program": "our DFT code", "energy_above_hull_meV_per_atom": 33, "magnetic_order": "none"}, "notes_on_the_results": {"notes": ["The remaining notes are on the crystal's structure and ground state.", "The crystal's relaxation moved far from the starting structure.", "Another structure of this formula, one from the Materials Project in space group Cc too but with its atoms arranged differently, lies 29 meV per atom below the crystal."]}, "run_times": {"this_property": ["Our DFT code, r²SCAN single point with Bader charges (24 atoms, 128 k-points): 20 s on 16 vCPUs (Intel Xeon)."]}}